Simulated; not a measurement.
{"property": "core-level binding energies and their shifts (XPS)", "surface": "bare NiSi(010), in the setting Pnma, whose b is the shortest axis", "species": "SiMe2Cl2 (dichlorodimethylsilane), adsorbed whole. 1 of its Cl is bonded to 1 Ni of the surface.", "structure_from": "r²SCAN+rVV10 in our DFT code relaxed it, after a search with a learned potential. It's the lowest structure found in which the adsorbate stays whole, but the search also met a lower product of a reaction. In that functional it lies at -0.70 eV from the clean slab and the free adsorbate.", "series": ["Core levels after adsorption of the methylchlorosilanes on bare NiSi(010), in the setting Pnma, whose b is the shortest axis, changing the number of Cl", "Core levels after adsorption of SiMe2Cl2 on bare silicides and aluminides, changing the compound"], "slab": "The slab was cut from the bulk crystal, with 5 atomic layers. The lowest 2 are held at the bulk's places. Here its cell has 40 Ni, 41 Si, 2 C, 6 H and 2 Cl in all, on 1.13 nm², which makes 0.89 of the added species per nm². This five-layer slab takes a (1×2) distortion of up to 0.5 Å, which is calculated and not a measured one, and an adsorbate can change it. The clean face is metastable, as a rearranged form of a slab of 80 atoms lies about 0.1 eV lower in r²SCAN+rVV10.", "definition": "A binding energy is the energy that takes one electron out of that atom's core shell, with the other electrons relaxed and the nuclei held, as in the main line of an X-ray photoelectron spectrum (XPS). It counts from the Fermi level. For a shift from a gas, the clean face's work function is added. A shift is this line less the other, so that a positive one is a higher binding energy. Its initial-state part is the change in the depth of the shell's Kohn–Sham level without a hole, and its final-state part is the rest, which is negative where the hole is better screened. Satellites, multiplets and vibrations are left out.", "method": "Plane-wave PAW DFT in VASP 6.6.1, in r²SCAN, RPBE and PBEsol, all on that one structure, with a cutoff of 450 eV, real-space projectors, Gaussian smearing of 0.15 eV, a shifted 3×3 mesh, and the Coulomb kernel cut off across the vacuum. The PAW files are Ni, Si_GW, C, H and Cl_GW. Each energy is the difference of two self-consistent total energies, with and without the hole (ΔSCF). The hole is spherical and has no spin, and the rest of the core is frozen. The runs have no spin. The electron goes to the Fermi level. Our own classical correction, for a charge and its mirror image with the calculated dipole, takes out the repulsion of the hole's periodic images. Charges are Bader's, from critic2, and count the hole's own. They're only a rough guide to a shift, since a hole makes its atom's basin swell, and the border between two atoms of one element moves easily. So a species' gain of Bader electrons overstates what the hole draws from the slab, most of all where its atom is bonded to the surface. A bond here is a distance within about 0.4 Å of the sum of two covalent radii.", "scale": "The calculation gives only differences, so each functional is made to match one measured line of each element, which no shift depends on: Si 2p3/2 at 107.1 eV in SiH4 gas (our estimate from the 107.3 eV that Ozaki et al., 2016 give for Si 2p, which we take for the doublet's centre); Cl 2p3/2 at 207.39 eV in HCl gas (as given by Beach, 1985); C 1s at 290.84 eV in CH4 gas (as given by Wang and Chong, 2025); Ni 2p3/2 at 852.8 eV from the Fermi level in NiAl (as given by Hsu et al., 1988).", "known_errors": "Our lab check was on faces of metals, clean and with atoms or small molecules. r²SCAN missed 19 measured shifts of the substrate's own top atoms by 0.07 eV on average, or 20% of their mean size (RPBE by 0.06 eV and PBEsol by 0.06 eV), and by 0.1 at most, and had the right sign in 15 of the 15 of 0.2 eV or more. It missed 34 binding energies by 0.20 eV on average, or 0.05% (RPBE by 0.26 eV and PBEsol by 0.27 eV), and by 0.7 at most. In a change of those from one species or surface to another it missed by 0.29 eV, or 23% of the changes' mean size. That met our own marks. It had no case like this one, with such a species on this sort of substrate, so these values' errors may be larger. The scale of Ni is set in a metallic crystal, and carries over to other materials less well. On such scales r²SCAN's binding energies of gases were off from measurements by -0.1 to +0.1 eV for Sn, -1.2 to -0.3 eV for Ti, -1.1 to -0.3 eV for Cr, +0.3 to +0.4 eV for Fe and +0.2 to +0.9 eV for Co (at most 0.3%), and no other element was tested. A distance between such a line and another element's has that error too, and shifts between like compounds should be surer. On the molecules by which we chose the PAW files, r²SCAN's shifts differed on average from those of all-electron PySCF, whose whole core relaxes, by 0.18 eV for Si (7%; 6 molecules; 0.11 eV in the final-state part alone), 0.09 eV for Cl (3%; 7 molecules; 0.03 eV in the final-state part alone), 0.05 eV for C (1%; 10 molecules; 0.03 eV in the final-state part alone) and 0.08 eV for Ni (8%; 3 molecules; 0.23 eV in the final-state part alone). In tests on Al, Cu or Ru, a line moved by 0.02 eV on average and 0.07 at most with the holes twice as far apart, at the same coverage (6 holes, in PBEsol); by 0.01 eV on average and 0.02 at most with a finer k-mesh (6 holes, in PBEsol); by 0.04 eV on average and 0.14 at most with a cutoff of 600 eV and exact projectors (6 holes, in r²SCAN). At the top of a tall species the holes' distance moved one by 0.11 eV. No thicker slab of a metal was tested. No shift of a surface species from a free molecule was checked against measurements, and such a one also has the error of the face's vacuum level. The lines are for this coverage, and include the field of the species in the other cells. In three PBEsol tests outside metals, a quarter of the coverage moved a line by 0.14 to 0.37 eV, or 14 to 27% of the species' change to the vacuum level. A line also depends on its structure: bonds 0.02 Å shorter moved one molecule's Hf 4f by 0.22 eV.", "substrate": {"about": "Its own lines are of a hole in a supercell of 96 atoms of the bulk crystal, at the slab's calculated lattice. The scales' crystals have lattices of their own, so even a pure metal's line can differ a little from the one that sets its scale.", "binding_energy_eV": {"Ni 2p3/2": {"r²SCAN": 853.74, "RPBE": 853.68, "PBEsol": 853.66}, "Si 2p3/2": {"r²SCAN": 99.57, "RPBE": 99.68, "PBEsol": 99.77}}, "clean_face's_work_function_eV": {"r²SCAN": 4.72, "RPBE": 4.54, "PBEsol": 4.73}, "work_function_with_the_species_in_r²SCAN_eV": 3.59}, "lines": [{"line": "Si 2p3/2", "atom": "Si1", "which_is": "Si in SiMe2Cl2, bonded to 2 C and 2 Cl", "atoms_like_it_with_itself": 1, "bond_lengths_ang": {"C": [1.84, 1.85], "Cl": [2.06, 2.09]}, "height_over_the_clean_face's_outermost_heavy_atom_ang": 3.7, "binding_energy_eV": {"r²SCAN": 102.6, "RPBE": 102.45, "PBEsol": 102.4}, "shifts": [{"from": "the substrate's own line", "eV": {"r²SCAN": 3.04, "RPBE": 2.78, "PBEsol": 2.64}, "initial-state_part_in_r²SCAN_eV": 1.42, "final-state_part_in_r²SCAN_eV": 1.62}, {"from": "free SiMe2Cl2's Si bonded to 2 C and 2 Cl", "eV": {"r²SCAN": -0.74, "RPBE": -0.91, "PBEsol": -0.85}, "initial-state_part_in_r²SCAN_eV": 1.14, "final-state_part_in_r²SCAN_eV": -1.88}], "in_r²SCAN": {"bader_charge_without_and_with_the_hole_e": [2.81, 1.85], "species'_gain_of_bader_electrons_with_the_hole": 0.55, "correction_for_the_hole's_images_already_included_eV": -0.09}}, {"line": "Cl 2p3/2", "atom": "Cl2", "which_is": "Cl in SiMe2Cl2, bonded to Si, and to Ni of the surface", "atoms_like_it_with_itself": 1, "bond_lengths_ang": {"Si": [2.09], "surface Ni": [2.48]}, "height_over_the_clean_face's_outermost_heavy_atom_ang": 2.5, "binding_energy_eV": {"r²SCAN": 200.41, "RPBE": 200.38, "PBEsol": 200.34}, "shifts": [{"from": "free SiMe2Cl2's Cl bonded to Si", "eV": {"r²SCAN": -0.69, "RPBE": -0.82, "PBEsol": -0.74}, "initial-state_part_in_r²SCAN_eV": 1.53, "final-state_part_in_r²SCAN_eV": -2.22}], "in_r²SCAN": {"bader_charge_without_and_with_the_hole_e": [-0.75, -0.11], "species'_gain_of_bader_electrons_with_the_hole": 0.33, "correction_for_the_hole's_images_already_included_eV": -0.08}}, {"line": "C 1s", "atom": "C3", "which_is": "C in SiMe2Cl2, bonded to 3 H and Si", "atoms_like_it_with_itself": 2, "bond_lengths_ang": {"H": [1.09, 1.09, 1.09], "Si": [1.84]}, "height_over_the_clean_face's_outermost_heavy_atom_ang": 3.6, "doubt": "With a hole in every cell the work function is under 2 eV, so the species probably draws too many electrons. In one such test, putting the holes twice as far apart cut those by 30%, and the line by 0.11 eV.", "binding_energy_eV": {"r²SCAN": 284.99, "RPBE": 285.02, "PBEsol": 284.95}, "shifts": [{"from": "free SiMe2Cl2's C bonded to 3 H and Si", "eV": {"r²SCAN": -0.81, "RPBE": -0.92, "PBEsol": -0.89}, "initial-state_part_in_r²SCAN_eV": 0.88, "final-state_part_in_r²SCAN_eV": -1.69}], "in_r²SCAN": {"bader_charge_without_and_with_the_hole_e": [-0.84, -1.46], "species'_gain_of_bader_electrons_with_the_hole": 0.31, "range_of_the_like_atoms'_initial-state_shifts_from_this_one_eV": [0.0, 0.23], "correction_for_the_hole's_images_already_included_eV": -0.16}}, {"line": "Cl 2p3/2", "atom": "Cl4", "which_is": "Cl in SiMe2Cl2, bonded to Si", "atoms_like_it_with_itself": 1, "bond_lengths_ang": {"Si": [2.06]}, "height_over_the_clean_face's_outermost_heavy_atom_ang": 2.8, "binding_energy_eV": {"r²SCAN": 200.41, "RPBE": 200.38, "PBEsol": 200.34}, "shifts": [{"from": "free SiMe2Cl2's Cl bonded to Si", "eV": {"r²SCAN": -0.69, "RPBE": -0.82, "PBEsol": -0.74}, "initial-state_part_in_r²SCAN_eV": 1.26, "final-state_part_in_r²SCAN_eV": -1.95}], "in_r²SCAN": {"bader_charge_without_and_with_the_hole_e": [-0.76, -0.07], "species'_gain_of_bader_electrons_with_the_hole": 0.32, "correction_for_the_hole's_images_already_included_eV": -0.1}}, {"line": "Ni 2p3/2", "atom": "Ni5", "which_is": "surface Ni bonded to 4 Si, and to Cl of the species", "atoms_like_it_with_itself": 1, "bond_lengths_ang": {"Si": [2.24, 2.25, 2.31, 2.36], "species Cl": [2.48]}, "height_over_the_clean_face's_outermost_heavy_atom_ang": 0.2, "binding_energy_eV": {"r²SCAN": 852.87, "RPBE": 852.83, "PBEsol": 852.83}, "shifts": [{"from": "the substrate's own line", "eV": {"r²SCAN": -0.87, "RPBE": -0.85, "PBEsol": -0.83}, "initial-state_part_in_r²SCAN_eV": -0.88, "final-state_part_in_r²SCAN_eV": 0.01}], "in_r²SCAN": {"bader_charge_without_and_with_the_hole_e": [-0.38, 0.01], "correction_for_the_hole's_images_already_included_eV": 0.0}}], "agreement_of_the_functionals": {"shifts_whose_sign_they_agree_on": 6, "shifts_whose_sign_they_disagree_on": 0, "their_mean_span": "0.16 eV, or 14% of the shifts' mean size"}, "clean_face's_top_atoms'_binding_energies_in_r²SCAN_eV": ["Si bonded to 4 Ni and Si, 0.0 Å deep: 98.99", "Ni bonded to 4 Si, 0.0 Å deep: 852.90", "Si bonded to 5 Ni, 0.0 Å deep: 99.49", "Ni bonded to 5 Si, 0.1 Å deep: 852.82", "Ni bonded to 6 Si, 1.4 Å deep: 853.49", "Si bonded to 6 Ni and Si, 1.7 Å deep: 99.35", "Ni bonded to 6 Si, 2.0 Å deep: 853.55"], "structure": {"about": "In Å, with z along the outward normal. The atoms with lines are numbered, and the rest of the species and the slab's nearest atoms follow.", "cell_ang": [[10.179, 0.0, 0.0], [0.0, 11.095, 0.0], [0.0, 0.0, 23.0]], "atoms": ["Si1 0.00 0.00 0.00", "Cl2 -1.70 0.38 -1.16", "C3 1.11 1.46 -0.07", "Cl4 0.93 -1.64 -0.85", "Ni5 -1.11 0.96 -3.49", "H 0.60 2.35 0.31", "H 2.01 1.29 0.52", "H 1.41 1.66 -1.11", "C -0.61 -0.47 1.68", "H 0.23 -0.73 2.32", "H -1.27 -1.34 1.62", "H -1.16 0.36 2.13", "Si -0.17 1.86 -5.31", "Si 0.57 -0.50 -3.81", "Si -2.55 0.05 -5.07", "Si -1.86 3.19 -3.70", "Ni -3.63 1.65 -3.76", "Ni 1.49 1.62 -3.79", "Ni -1.01 -1.65 -5.05", "Ni -1.06 0.43 -6.90", "Si 3.28 3.12 -3.67"]}, "run_times": ["the ground state of a slab in VASP, in PBEsol and then RPBE and then r²SCAN (91 atoms): 1,684 s on 16 vCPUs (Intel Xeon).", "a core hole of a slab in VASP, in PBEsol and then RPBE and then r²SCAN, 5 runs (91 atoms): 1,514 to 2,937 s each on 16 vCPUs (AMD EPYC)."]}